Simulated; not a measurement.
{"formula": "Mg2Ti3VS8", "space_group": "Cm", "property": "magnetic ground state among collinear orders", "method": {"name": "r²SCAN", "program": "dft", "known_error": "On metals of V to Ni other than oxides and halides in our tests, it told rightly whether a magnet has a net moment or is an antiferromagnet in 82 of 96, made strong magnets' net moments 14% too large on average, and gave moments to 13 of 22 that have no magnetic order. Its competing phases and elements may have used any of our builds. Put on one zero, their energies agreed within 0.13 meV per atom in nine of ten, but about one magnetic run in fifty ended in another state."}, "notes": ["The moments are spins alone, and a site's is that within a sphere whose radius is about 0.4 of its atom's shortest bond.", "A label such as Ti1 counts that element's sites, in the structure's order.", "The polarisation is averaged over about 0.1 eV.", "Without a U, r²SCAN can turn an insulating sulfide or selenide with moments into a metal, as r²SCAN did GaV₄S₈ in our tests, though most such metals had no gap in HSE06 either.", "r²SCAN can give a metal moments that are too large, or that the real one lacks, and can choose the wrong order."], "caution": "Some of these results are doubtful; see the notes after them.", "values": {"magnetic_order": "ferromagnetic", "kind_of_order_is_decided_in_this_method": true, "net_moment_μB_per_formula_unit": 5.0, "magnetisation_T": 0.21, "site_moments_μB": {"Ti1": 0.67, "Ti2": 0.63, "V": 2.14}, "spin_polarisation_at_fermi_level_percent": 100, "whole_band_gap_of_the_insulating_spin_eV": 1.65, "list_of_orders": [{"order": "parallel spins", "energy_meV_per_magnetic_atom": 0}, {"order": "spins opposed in none of the Ti–Ti pairs at 3.64 Å and 1/4 of the Ti–V pairs at 3.66 Å", "energy_meV_per_magnetic_atom": 3.5}, {"order": "spins opposed in none of the Ti–Ti pairs at 3.64 Å and half of the Ti–V pairs at 3.66 Å", "energy_meV_per_magnetic_atom": 7.7}, {"order": "Ti opposed to V (spins opposed in none of the Ti–Ti pairs at 3.64 Å and all of the Ti–V pairs at 3.66 Å) (0.5 μB on Ti)", "energy_meV_per_magnetic_atom": 22}]}, "structure": {"cell": {"a": 12.583, "b": 7.287, "c": 7.328, "beta": 125.25}, "sites": [["Mg", "2a", 0, 0, 0], ["Mg", "2a", 0.2491, 0, 0.7451], ["Ti", "2a", 0.6102, 0, 0.3857], ["Ti", "4b", 0.3577, 0.2641, 0.36], ["V", "2a", 0.6198, 0, 0.8675], ["S", "2a", 0.3686, 0, 0.1481], ["S", "2a", 0.3763, 0, 0.5974], ["S", "2a", 0.8543, 0, 0.5979], ["S", "2a", 0.8608, 0, 0.1267], ["S", "4b", 0.1031, 0.261, 0.6096], ["S", "4b", 0.1216, 0.2791, 0.1304]], "relaxed_in": "r²SCAN", "starting_structure": "a calculated one from the Materials Project"}, "ground_state": {"method": "r²SCAN", "program": "dft", "energy_above_hull_meV_per_atom": 57}, "notes_on_the_results": {"notes": ["By their coarse meshes of k-points, the list's energies can be several meV off.", "The crystal's relaxation began in space group R-3m with 14 atoms in the primitive cell, and didn't keep that symmetry.", "This is the lowest state found from 12 collinear starts. The list's distances and energies, per Ti or V atom, are from rougher runs with fewer k-points, on the structure to which parallel spins first relaxed. With the two compared states relaxed and with the full k-points, the best other state of short period (spins opposed in 1/3 of the Ti–Ti pairs at 3.64 Å and 1/6 of Ti–V at 3.66 Å) lies 4.5 meV per Ti or V atom higher. An order that turns over less often, as with two layers up and two down, or unevenly, as with one spin in four, lies closer to parallel spins, at +3.5 meV per Ti or V atom in the rougher runs, but isn't counted as the best other state. The list leaves out further states, from +13.7 up.", "Parallel spins gain 9.7 meV per Ti or V atom on leaving the crystal's symmetry, under which the electrons share a degenerate level's orbitals equally. That comes from filling some of those orbitals rather than others, together with the distortion, and mostly from the filling if the atoms hardly move.", "It is a half-metal, with its gap in the minority spin."]}}